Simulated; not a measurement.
{"material": "amorphous Sc₀.₇Ta₀.₃O₁.₈ on Si", "family": "amorphous insulators on silicon, germanium and other cubic channels", "design": {"channel": "Si", "host": "Sc", "guest": "Ta", "share": 0.3, "nitrogen": 0}, "what": "one periodic stack of amorphous Sc₀.₇Ta₀.₃O₁.₈ and Si(001), with two interfaces", "formula": "Sc28Ta12O88Si88", "method": "A stack is periodic, with two abrupt interfaces on Si(001), and has no native oxide, interlayer, hydrogen or fixed charge. The insulator has just enough extra anions to take the electrons of the faces' cut bonds. The insulator was melted and quenched between the faces by the learned potential PET-MAD, with every mass set to 25 u, under restraints that keep the channel whole, its back bonds free of anions, the anions apart and the film unpolarised. Then r²SCAN relaxed it for up to about eight steps at one k-point, with the channel's inner planes held, and lined up the two sides by the potentials at their atoms. The insulator's edges are medians over 6 cells of the glass alone, which PET-MAD quenched and r²SCAN relaxed. They are from PBE0 with 1/ε∞ of exact exchange, in one snapshot of PET-MAD's zero-point and 300 K vibrations. The channel's edges are HSE06's at r²SCAN's lattice, with the valence edge raised as spin–orbit coupling raises r²SCAN's. The code is our DFT code, but for the channel's lattice and spin–orbit shift and the glass's ε∞, which are VASP's.", "check_against_measurements": {"summary": "This method failed its check, against internal photoemission from one group on 12 channels and photoemission from seven groups on silicon. Between channels, a change in the insulator's conduction edge over the channel's valence edge was 0.68 eV off (root mean square), where 0.5 was allowed and predicting no change gives 0.70. A change of insulator was 0.69 eV off for electrons, against 0.64, and 0.87 for holes, against 0.92. Without silica, both were about twice as far off as predicting no change. Against internal photoemission, the conduction edges of insulators other than silica lay 0.5 eV too low on silicon, on average, and 0.5 eV too high on germanium. Barriers for holes were 0.7 eV too high on average, and Al₂O₃'s and HfO₂'s on silicon 0.9 to 2.3 eV too high. Nine of the alloy channels weren't compared, SiGe among them. The channel's gap, which the barrier for electrons subtracts, is unchecked, as are the density, the permittivity and the bonds.", "properties": {}}, "caveats": ["The potential feels no long-range field, and it sets where the ions near the interface end up, and so the interface's dipole. Melting eight pairs again in r²SCAN moved their mean barriers by up to 0.7 eV, and the standard errors leave that out.", "A stack has a gap if r²SCAN gives it over 0.3 eV at its one k-point. The others are averaged in, and the mean is unsound if they are the majority.", "By our own rule, a cell is partly crystallised if its cations' strongest Bragg peak is over half a perfect crystal's. Glassy ones have 0.15 to 0.4 of it, and some lie between.", "The hybrid's gaps of these glasses can miss those of real films by about 2 eV either way. Silica's is 9.9 eV against a measured 8.9 (Afanas'ev and Stesmans, 2000)."], "against_photoemission": "This very pair wasn't compared. In the check's Sc₂O₃ on Si, the insulator's conduction edge over the channel's valence edge is 0.33 eV below one group's measured value, and the barrier for holes is 0.51 eV above what follows from that group's gap of the insulator. This design may miss by another amount.", "this_stack": {"electron_barrier_ev": 1.456, "hole_barrier_ev": 3.275, "r2scan_gap_at_one_k_point_ev": 1.166}, "mean_of_all_stacks": {"electron_barrier_ev": 1.297, "hole_barrier_ev": 3.435, "percent_with_a_gap": 100.0}, "partly_crystallised": false, "strongest_bragg_peak_of_the_cations": 0.18, "mean_atom_of_the_channel_faces": {"bonds_to_insulator_anions": 2.0, "bonds_to_insulator_cations": 0.0, "bonds_along_the_face": 0.0, "share_with_under_four_bonds": 0.0}, "largest_force_left_ev_angstrom": 0.113, "quench_ps": 13.8, "structure_from_learned_potential": {"lattice_angstrom": [[10.88, 0.0, 0.0], [0.0, 10.88, 0.0], [0.0, 0.0, 31.96]], "sites_fractional": [["Si", 0.0263, 0.0119, 0.4227], ["Si", 0.2355, 0.2204, 0.4234], ["Si", 0.0193, 0.5147, 0.4268], ["Si", 0.2217, 0.7285, 0.4249], ["Si", 0.4951, 0.0265, 0.4319], ["Si", 0.7159, 0.223, 0.4289], ["Si", 0.5198, 0.5277, 0.4293], ["Si", 0.7359, 0.7263, 0.4327], ["Si", 0.1238, 0.3697, 0.3851], ["Si", 0.3782, 0.1244, 0.38], ["Si", 0.1254, 0.8709, 0.3791], ["Si", 0.3755, 0.6269, 0.3854], ["Si", 0.6217, 0.3765, 0.3865], ["Si", 0.8699, 0.1228, 0.3872], ["Si", 0.6191, 0.8752, 0.3918], ["Si", 0.8702, 0.6208, 0.3856], ["Si", 0.9949, 0.248, 0.3423], ["Si", 0.2515, 0.9985, 0.3389], ["Si", 0.9937, 0.7455, 0.3404], ["Si", 0.2515, 0.4976, 0.3422], ["Si", 0.5016, 0.255, 0.3404], ["Si", 0.7461, 0.9946, 0.344], ["Si", 0.5003, 0.7542, 0.3431], ["Si", 0.7491, 0.4962, 0.3418], ["Si", 0.125, 0.125, 0.2979], ["Si", 0.375, 0.375, 0.2979], ["Si", 0.125, 0.625, 0.2979], ["Si", 0.375, 0.875, 0.2979], ["Si", 0.625, 0.125, 0.2979], ["Si", 0.875, 0.375, 0.2979], ["Si", 0.625, 0.625, 0.2979], ["Si", 0.875, 0.875, 0.2979], ["Si", 0.0, 0.0, 0.2553], ["Si", 0.25, 0.25, 0.2553], ["Si", 0.0, 0.5, 0.2553], ["Si", 0.25, 0.75, 0.2553], ["Si", 0.5, 0.0, 0.2553], ["Si", 0.75, 0.25, 0.2553], ["Si", 0.5, 0.5, 0.2553], ["Si", 0.75, 0.75, 0.2553], ["Si", 0.125, 0.375, 0.2128], ["Si", 0.375, 0.125, 0.2128], ["Si", 0.125, 0.875, 0.2128], ["Si", 0.375, 0.625, 0.2128], ["Si", 0.625, 0.375, 0.2128], ["Si", 0.875, 0.125, 0.2128], ["Si", 0.625, 0.875, 0.2128], ["Si", 0.875, 0.625, 0.2128], ["Si", 0.0, 0.25, 0.1702], ["Si", 0.25, 0.0, 0.1702], ["Si", 0.0, 0.75, 0.1702], ["Si", 0.25, 0.5, 0.1702], ["Si", 0.5, 0.25, 0.1702], ["Si", 0.75, 0.0, 0.1702], ["Si", 0.5, 0.75, 0.1702], ["Si", 0.75, 0.5, 0.1702], ["Si", 0.125, 0.125, 0.1277], ["Si", 0.375, 0.375, 0.1277], ["Si", 0.125, 0.625, 0.1277], ["Si", 0.375, 0.875, 0.1277], ["Si", 0.625, 0.125, 0.1277], ["Si", 0.875, 0.375, 0.1277], ["Si", 0.625, 0.625, 0.1277], ["Si", 0.875, 0.875, 0.1277], ["Si", 0.0027, 0.0045, 0.083], ["Si", 0.2559, 0.2424, 0.0863], ["Si", 0.0026, 0.5017, 0.0858], ["Si", 0.2479, 0.7518, 0.0823], ["Si", 0.5028, 0.0009, 0.0856], ["Si", 0.7465, 0.2534, 0.0837], ["Si", 0.5034, 0.5029, 0.0828], ["Si", 0.7501, 0.7474, 0.0859], ["Si", 0.1318, 0.3702, 0.0475], ["Si", 0.3862, 0.1282, 0.0414], ["Si", 0.1327, 0.8869, 0.0372], ["Si", 0.3763, 0.626, 0.0393], ["Si", 0.6325, 0.3833, 0.0373], ["Si", 0.874, 0.1327, 0.0412], ["Si", 0.6277, 0.8746, 0.0445], ["Si", 0.8822, 0.633, 0.0431], ["Si", 0.9956, 0.2724, 0.0016], ["Si", 0.2894, 0.9911, 0.9948], ["Si", 0.9743, 0.7874, 0.9994], ["Si", 0.2623, 0.4751, 0.0023], ["Si", 0.4808, 0.2789, 0.9975], ["Si", 0.7613, 0.9878, 0.0017], ["Si", 0.4925, 0.77, 0.9993], ["Si", 0.7922, 0.4878, 0.9973], ["Ta", 0.0683, 0.5021, 0.5269], ["O", 0.7285, 0.9397, 0.6505], ["Ta", 0.2095, 0.9525, 0.8475], ["O", 0.0834, 0.0437, 0.6982], ["O", 0.0046, 0.2717, 0.7537], ["O", 0.323, 0.5069, 0.721], ["O", 0.2396, 0.4888, 0.5189], ["O", 0.8018, 0.7036, 0.8739], ["O", 0.5066, 0.0091, 0.8846], ["O", 0.0074, 0.3963, 0.825], ["O", 0.5321, 0.3821, 0.7757], ["O", 0.0103, 0.9396, 0.4663], ["Sc", 0.1666, 0.1686, 0.9127], ["O", 0.2363, 0.6904, 0.6822], ["O", 0.027, 0.3889, 0.565], ["Sc", 0.0933, 0.2203, 0.8139], ["Ta", 0.072, 0.2185, 0.7024], ["Sc", 0.4521, 0.8589, 0.9135], ["O", 0.766, 0.6851, 0.6302], ["Sc", 0.6499, 0.6074, 0.9081], ["O", 0.0063, 0.6562, 0.5439], ["O", 0.5371, 0.9651, 0.5988], ["O", 0.4018, 0.1734, 0.7796], ["O", 0.0077, 0.8665, 0.6413], ["O", 0.1195, 0.1627, 0.6035], ["Sc", 0.9354, 0.7182, 0.6074], ["O", 0.8586, 0.8477, 0.5653], ["Sc", 0.6321, 0.1281, 0.912], ["O", 0.2437, 0.3811, 0.8877], ["O", 0.524, 0.241, 0.9503], ["O", 0.7687, 0.2758, 0.4741], ["O", 0.0523, 0.5708, 0.8812], ["Sc", 0.1825, 0.6585, 0.7509], ["Sc", 0.2177, 0.9574, 0.487], ["O", 0.2246, 0.3645, 0.8011], ["O", 0.8945, 0.068, 0.6045], ["Sc", 0.8909, 0.011, 0.6723], ["O", 0.2951, 0.2674, 0.4682], ["O", 0.0576, 0.5915, 0.6302], ["O", 0.5006, 0.8126, 0.6634], ["Sc", 0.4201, 0.6716, 0.7052], ["O", 0.9138, 0.3964, 0.9852], ["O", 0.5019, 0.2436, 0.8662], ["O", 0.5526, 0.7349, 0.9543], ["Sc", 0.9896, 0.9342, 0.7724], ["O", 0.0237, 0.2266, 0.8741], ["O", 0.0114, 0.7247, 0.9557], ["Sc", 0.7119, 0.7166, 0.7605], ["O", 0.6285, 0.6234, 0.444], ["O", 0.3068, 0.8364, 0.8769], ["O", 0.7584, 0.9667, 0.8785], ["Sc", 0.4398, 0.7466, 0.8144], ["O", 0.869, 0.8896, 0.9877], ["Sc", 0.0792, 0.9873, 0.5936], ["O", 0.7941, 0.2987, 0.5705], ["O", 0.1435, 0.1057, 0.44], ["Ta", 0.1798, 0.4847, 0.8446], ["O", 0.3309, 0.9532, 0.6984], ["Ta", 0.6802, 0.7761, 0.6692], ["Ta", 0.1731, 0.5227, 0.6655], ["Sc", 0.9514, 0.2455, 0.6071], ["O", 0.0793, 0.8461, 0.8284], ["O", 0.3859, 0.1407, 0.6401], ["O", 0.7948, 0.5447, 0.7698], ["O", 0.5386, 0.3176, 0.5261], ["Ta", 0.6622, 0.4618, 0.801], ["O", 0.2978, 0.5994, 0.832], ["Sc", 0.9472, 0.8223, 0.512], ["O", 0.3192, 0.2849, 0.558], ["O", 0.0612, 0.2153, 0.9615], ["O", 0.2675, 0.1245, 0.8569], ["O", 0.3662, 0.3755, 0.9818], ["Sc", 0.2944, 0.05, 0.7495], ["O", 0.7946, 0.7993, 0.7126], ["Sc", 0.9668, 0.4614, 0.7668], ["O", 0.5811, 0.6151, 0.8024], ["Ta", 0.4682, 0.1082, 0.8302], ["O", 0.2959, 0.455, 0.6324], ["O", 0.7878, 0.206, 0.8931], ["O", 0.2505, 0.7927, 0.469], ["O", 0.8471, 0.8073, 0.8036], ["O", 0.3976, 0.0038, 0.469], ["O", 0.7145, 0.4659, 0.859], ["Sc", 0.7832, 0.1374, 0.7802], ["O", 0.1148, 0.926, 0.5375], ["Sc", 0.9162, 0.072, 0.8791], ["O", 0.0642, 0.6017, 0.7981], ["O", 0.6261, 0.0915, 0.8092], ["Sc", 0.4233, 0.3617, 0.9089], ["O", 0.1734, 0.5196, 0.9653], ["O", 0.9897, 0.4634, 0.4751], ["O", 0.1464, 0.0441, 0.7899], ["Sc", 0.1655, 0.8682, 0.6801], ["O", 0.5645, 0.761, 0.873], ["O", 0.3907, 0.8777, 0.9809], ["Ta", 0.4107, 0.9708, 0.6381], ["O", 0.2527, 0.9206, 0.6201], ["O", 0.8134, 0.7662, 0.4733], ["Sc", 0.0132, 0.5546, 0.9418], ["Sc", 0.3544, 0.3534, 0.7555], ["O", 0.606, 0.1272, 0.4442], ["O", 0.6926, 0.0826, 0.5368], ["Sc", 0.7308, 0.9734, 0.5863], ["Ta", 0.3681, 0.3631, 0.51], ["O", 0.1187, 0.6235, 0.4379], ["O", 0.452, 0.4744, 0.4704], ["O", 0.0975, 0.8192, 0.7386], ["O", 0.6055, 0.6593, 0.7112], ["O", 0.0753, 0.5216, 0.7201], ["Ta", 0.7126, 0.8333, 0.8468], ["O", 0.6873, 0.0404, 0.9624], ["O", 0.368, 0.9515, 0.8098], ["O", 0.9207, 0.0834, 0.8166], ["O", 0.7832, 0.3162, 0.7993], ["O", 0.2708, 0.0606, 0.9512], ["Sc", 0.27, 0.2699, 0.6176], ["Sc", 0.8555, 0.3398, 0.8585], ["O", 0.6104, 0.8409, 0.7972], ["O", 0.1136, 0.34, 0.6609], ["O", 0.0916, 0.0032, 0.8909], ["O", 0.2424, 0.2222, 0.723], ["O", 0.5055, 0.5096, 0.9093], ["Ta", 0.6962, 0.2467, 0.5278], ["Sc", 0.9725, 0.7026, 0.8409], ["O", 0.9176, 0.2041, 0.6707], ["O", 0.3599, 0.7319, 0.7592], ["O", 0.779, 0.5477, 0.9507], ["O", 0.8594, 0.0311, 0.737]]}, "structure_after_r2scan": {"lattice_angstrom": [[10.88, 0.0, 0.0], [0.0, 10.88, 0.0], [0.0, 0.0, 31.96]], "sites_fractional": [["Si", 0.0253, 0.0106, 0.4212], ["Si", 0.2334, 0.2198, 0.4218], ["Si", 0.0188, 0.5157, 0.4255], ["Si", 0.2214, 0.7295, 0.4236], ["Si", 0.4931, 0.0254, 0.4299], ["Si", 0.7149, 0.2208, 0.4277], ["Si", 0.5187, 0.5268, 0.4283], ["Si", 0.734, 0.7253, 0.431], ["Si", 0.1226, 0.37, 0.3845], ["Si", 0.377, 0.125, 0.379], ["Si", 0.1249, 0.8711, 0.378], ["Si", 0.375, 0.6268, 0.3849], ["Si", 0.6212, 0.3758, 0.3863], ["Si", 0.8688, 0.1221, 0.3866], ["Si", 0.6179, 0.8745, 0.3914], ["Si", 0.8692, 0.6207, 0.385], ["Si", 0.9945, 0.2474, 0.3417], ["Si", 0.2511, 0.9986, 0.3382], ["Si", 0.9933, 0.7446, 0.3398], ["Si", 0.2511, 0.4977, 0.3418], ["Si", 0.5016, 0.2548, 0.3398], ["Si", 0.7447, 0.9936, 0.3435], ["Si", 0.5005, 0.7536, 0.3426], ["Si", 0.7485, 0.4957, 0.3413], ["Si", 0.125, 0.125, 0.2979], ["Si", 0.375, 0.375, 0.2979], ["Si", 0.125, 0.625, 0.2979], ["Si", 0.375, 0.875, 0.2979], ["Si", 0.625, 0.125, 0.2979], ["Si", 0.875, 0.375, 0.2979], ["Si", 0.625, 0.625, 0.2979], ["Si", 0.875, 0.875, 0.2979], ["Si", 0.0, 0.0, 0.2553], ["Si", 0.25, 0.25, 0.2553], ["Si", 0.0, 0.5, 0.2553], ["Si", 0.25, 0.75, 0.2553], ["Si", 0.5, 0.0, 0.2553], ["Si", 0.75, 0.25, 0.2553], ["Si", 0.5, 0.5, 0.2553], ["Si", 0.75, 0.75, 0.2553], ["Si", 0.125, 0.375, 0.2128], ["Si", 0.375, 0.125, 0.2128], ["Si", 0.125, 0.875, 0.2128], ["Si", 0.375, 0.625, 0.2128], ["Si", 0.625, 0.375, 0.2128], ["Si", 0.875, 0.125, 0.2128], ["Si", 0.625, 0.875, 0.2128], ["Si", 0.875, 0.625, 0.2128], ["Si", 0.0, 0.25, 0.1702], ["Si", 0.25, 0.0, 0.1702], ["Si", 0.0, 0.75, 0.1702], ["Si", 0.25, 0.5, 0.1702], ["Si", 0.5, 0.25, 0.1702], ["Si", 0.75, 0.0, 0.1702], ["Si", 0.5, 0.75, 0.1702], ["Si", 0.75, 0.5, 0.1702], ["Si", 0.125, 0.125, 0.1277], ["Si", 0.375, 0.375, 0.1277], ["Si", 0.125, 0.625, 0.1277], ["Si", 0.375, 0.875, 0.1277], ["Si", 0.625, 0.125, 0.1277], ["Si", 0.875, 0.375, 0.1277], ["Si", 0.625, 0.625, 0.1277], ["Si", 0.875, 0.875, 0.1277], ["Si", 0.0019, 0.0041, 0.0828], ["Si", 0.2546, 0.2431, 0.0861], ["Si", 0.0022, 0.5015, 0.0855], ["Si", 0.2473, 0.7517, 0.0825], ["Si", 0.5021, 0.0007, 0.0853], ["Si", 0.7467, 0.2523, 0.0837], ["Si", 0.5023, 0.5026, 0.0829], ["Si", 0.7495, 0.7476, 0.0857], ["Si", 0.1292, 0.3688, 0.0465], ["Si", 0.3834, 0.1268, 0.041], ["Si", 0.1306, 0.8852, 0.037], ["Si", 0.3738, 0.6248, 0.0393], ["Si", 0.6305, 0.3817, 0.0375], ["Si", 0.8723, 0.1311, 0.0406], ["Si", 0.6261, 0.8737, 0.0439], ["Si", 0.8813, 0.6323, 0.0426], ["Si", 0.9923, 0.2712, 0.0009], ["Si", 0.2853, 0.9899, 0.9948], ["Si", 0.9735, 0.7864, 0.9985], ["Si", 0.2599, 0.4744, 0.0017], ["Si", 0.4785, 0.2771, 0.9977], ["Si", 0.7602, 0.9853, 0.0012], ["Si", 0.4891, 0.7688, 0.9997], ["Si", 0.7888, 0.4872, 0.9977], ["Ta", 0.0644, 0.4999, 0.5262], ["O", 0.7206, 0.9347, 0.6497], ["Ta", 0.1981, 0.9428, 0.847], ["O", 0.0729, 0.038, 0.6934], ["O", 0.9954, 0.2633, 0.7529], ["O", 0.3158, 0.4942, 0.7178], ["O", 0.2353, 0.4882, 0.5183], ["O", 0.79, 0.6949, 0.8727], ["O", 0.4965, 0.0012, 0.8846], ["O", 0.999, 0.3876, 0.8244], ["O", 0.5241, 0.3722, 0.775], ["O", 0.0104, 0.9372, 0.4648], ["Sc", 0.1576, 0.1621, 0.9119], ["O", 0.2276, 0.6844, 0.6823], ["O", 0.0207, 0.3854, 0.5636], ["Sc", 0.084, 0.2106, 0.8126], ["Ta", 0.0642, 0.2111, 0.7015], ["Sc", 0.441, 0.8515, 0.9138], ["O", 0.7566, 0.682, 0.6292], ["Sc", 0.6406, 0.6019, 0.9086], ["O", 0.0038, 0.6547, 0.5432], ["O", 0.5265, 0.9579, 0.5988], ["O", 0.3929, 0.1647, 0.7795], ["O", 0.9993, 0.8608, 0.6391], ["O", 0.109, 0.1602, 0.6011], ["Sc", 0.9267, 0.7133, 0.6057], ["O", 0.854, 0.844, 0.5638], ["Sc", 0.623, 0.1221, 0.9122], ["O", 0.2342, 0.3693, 0.8872], ["O", 0.5196, 0.2376, 0.9502], ["O", 0.767, 0.2699, 0.4734], ["O", 0.0399, 0.5586, 0.881], ["Sc", 0.1686, 0.6546, 0.7506], ["Sc", 0.2166, 0.9562, 0.4856], ["O", 0.2144, 0.357, 0.8002], ["O", 0.8849, 0.0627, 0.6032], ["Sc", 0.8827, 0.0087, 0.6706], ["O", 0.2917, 0.2672, 0.4668], ["O", 0.0474, 0.5872, 0.631], ["O", 0.4917, 0.8092, 0.6642], ["Sc", 0.4104, 0.6616, 0.7054], ["O", 0.9096, 0.3954, 0.9844], ["O", 0.4901, 0.2368, 0.8658], ["O", 0.5452, 0.7303, 0.954], ["Sc", 0.975, 0.924, 0.7727], ["O", 0.0143, 0.2156, 0.8722], ["O", 0.0117, 0.7242, 0.9546], ["Sc", 0.7001, 0.7041, 0.7599], ["O", 0.6271, 0.6226, 0.443], ["O", 0.2971, 0.828, 0.8762], ["O", 0.7493, 0.9572, 0.8767], ["Sc", 0.4288, 0.7343, 0.8152], ["O", 0.8679, 0.8881, 0.9862], ["Sc", 0.0714, 0.9831, 0.5919], ["O", 0.7842, 0.2938, 0.5694], ["O", 0.1419, 0.1048, 0.4382], ["Ta", 0.1699, 0.4739, 0.8449], ["O", 0.3196, 0.9469, 0.6976], ["Ta", 0.6711, 0.7712, 0.6688], ["Ta", 0.1657, 0.5166, 0.665], ["Sc", 0.9404, 0.2409, 0.6051], ["O", 0.0706, 0.8339, 0.8272], ["O", 0.3745, 0.1355, 0.6392], ["O", 0.783, 0.5317, 0.7692], ["O", 0.5327, 0.3122, 0.5244], ["Ta", 0.6529, 0.4502, 0.8017], ["O", 0.2873, 0.5893, 0.8329], ["Sc", 0.9456, 0.8193, 0.5103], ["O", 0.3118, 0.2809, 0.556], ["O", 0.0513, 0.2144, 0.9593], ["O", 0.2571, 0.1153, 0.8555], ["O", 0.364, 0.3738, 0.9817], ["Sc", 0.2871, 0.0388, 0.7504], ["O", 0.7821, 0.7925, 0.7129], ["Sc", 0.9572, 0.4525, 0.7664], ["O", 0.5714, 0.6038, 0.8029], ["Ta", 0.4568, 0.1, 0.8309], ["O", 0.2838, 0.452, 0.6294], ["O", 0.7794, 0.1971, 0.8924], ["O", 0.251, 0.7922, 0.4681], ["O", 0.8368, 0.7967, 0.8027], ["O", 0.395, 0.0036, 0.467], ["O", 0.7055, 0.4563, 0.8595], ["Sc", 0.7726, 0.1276, 0.7804], ["O", 0.1089, 0.9234, 0.5362], ["Sc", 0.9061, 0.0623, 0.8793], ["O", 0.0531, 0.5935, 0.7975], ["O", 0.6148, 0.08, 0.8095], ["Sc", 0.4148, 0.3556, 0.9098], ["O", 0.1729, 0.5171, 0.9637], ["O", 0.9889, 0.4641, 0.4737], ["O", 0.1347, 0.0338, 0.7892], ["Sc", 0.1548, 0.8618, 0.6786], ["O", 0.5531, 0.754, 0.8727], ["O", 0.3872, 0.8765, 0.9807], ["Ta", 0.3997, 0.9655, 0.6378], ["O", 0.2443, 0.9143, 0.6186], ["O", 0.8119, 0.765, 0.4716], ["Sc", 0.0095, 0.5526, 0.943], ["Sc", 0.3452, 0.3432, 0.7549], ["O", 0.604, 0.126, 0.4425], ["O", 0.6851, 0.0752, 0.5356], ["Sc", 0.7229, 0.9666, 0.5847], ["Ta", 0.3637, 0.3628, 0.5087], ["O", 0.1172, 0.6254, 0.4361], ["O", 0.4493, 0.4741, 0.4695], ["O", 0.0852, 0.8151, 0.7369], ["O", 0.5958, 0.65, 0.7098], ["O", 0.0672, 0.5143, 0.7198], ["Ta", 0.7006, 0.8238, 0.8457], ["O", 0.6852, 0.035, 0.9613], ["O", 0.3571, 0.9425, 0.8092], ["O", 0.9092, 0.0715, 0.8163], ["O", 0.7748, 0.3052, 0.8005], ["O", 0.2628, 0.0565, 0.9505], ["Sc", 0.2607, 0.2659, 0.6151], ["Sc", 0.8484, 0.3328, 0.8594], ["O", 0.5982, 0.8285, 0.7958], ["O", 0.1109, 0.3333, 0.6615], ["O", 0.0821, 0.994, 0.8901], ["O", 0.2321, 0.2105, 0.7239], ["O", 0.4961, 0.5038, 0.9076], ["Ta", 0.6892, 0.2399, 0.5263], ["Sc", 0.9621, 0.6918, 0.841], ["O", 0.91, 0.2015, 0.6688], ["O", 0.3477, 0.7193, 0.7597], ["O", 0.7705, 0.5444, 0.9508], ["O", 0.8528, 0.0257, 0.7361]]}, "definitions": "The barrier for holes is the channel's valence edge less the insulator's, and that for electrons is the insulator's conduction edge less the channel's. By our own rule, the glass's valence edge passes over one filled level for every 20 anions, which in oxides usually puts it 0.2 to 0.7 eV under the highest, and with nitrogen can put it further. Its conduction edge passes over up to as many empty levels that are spread over fewer than ten atoms.", "run_times": ["r²SCAN and HSE06 on the channel's crystal in our DFT code (8 atoms): 26 s on 16 vCPUs (Intel Xeon).", "melt, quench and vibrations of the glass with PET-MAD, 6 runs (101 atoms): 3,150 to 4,320 s each on 4 vCPUs (AMD EPYC).", "r²SCAN relaxation of the glass in our DFT code, 6 runs (101 atoms): 267 to 1,305 s each on 16 vCPUs (AMD EPYC, Intel Xeon).", "levels of the glass in our DFT code, once with HSE06 and twice with dielectric-dependent PBE0, 6 runs (101 atoms): 251 to 356 s each on 16 vCPUs (AMD EPYC).", "melt and quench of the insulator on the channel with PET-MAD, 10 runs (216 atoms): 497 to 1,253 s each on 16 vCPUs (AMD EPYC, Intel Xeon).", "r²SCAN relaxation of the stack in our DFT code, 10 runs (216 atoms): 117 to 337 s each on 16 vCPUs (AMD EPYC, Intel Xeon)."]}